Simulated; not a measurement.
{"formula": "Rh6IrPt5", "space_group": "Immm", "property": "Bader charges", "method": {"name": "r²SCAN, with Bader's analysis of the density", "program": "our DFT code", "known_error": "In our tests on over 100 crystals, our DFT code's and VASP's mean charges of an element differed by 0.01 e in the median, and by about 0.3 e at most, in perchlorates, where our DFT code's match a calculation with all the electrons."}, "notes": ["A Bader charge is not an oxidation state: in a salt it's usually smaller, and in an alloy it also counts how the atoms share the space.", "Our own script averages the atoms' charges, and gives any maximum of the density on a bond between two like atoms of a non-metal or metalloid to those atoms.", "Electrons between the atoms, as in an electride, count as an atom's unless the density has a maximum there.", "The values leave out spin–orbit coupling."], "values": {"mean_charges_e": {"Rh": 0.17, "Ir": 0.0, "Pt": -0.21}, "mean_basin_volumes_Å3": {"Rh": 13.4, "Ir": 15.0, "Pt": 15.5}}, "structure": {"cell": {"a": 3.856, "b": 7.728, "c": 11.598}, "sites": [["Rh", "4g", 0, 0.2458, 0], ["Rh", "8l", 0, 0.2517, 0.3349], ["Ir", "2b", 0, 0.5, 0.5], ["Pt", "2c", 0.5, 0.5, 0], ["Pt", "4i", 0, 0, 0.165], ["Pt", "4j", 0.5, 0, 0.3338]], "relaxed_in": "r²SCAN", "starting_structure": "a calculated one from the Alexandria database"}, "ground_state": {"method": "r²SCAN", "program": "our DFT code", "energy_above_hull_meV_per_atom": 16, "magnetic_order": "none"}, "run_times": {"this_property": ["Our DFT code, r²SCAN single point with Bader charges (12 atoms, 540 k-points): 18 s on 16 vCPUs (Intel Xeon)."]}}